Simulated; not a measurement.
{"formula": "SrV10O15", "space_group": "Cmce", "property": "surface energy and band edges", "of": {"face": "(0 0 1)", "terminations": ["V, with 2 V at 0.12 Å and 8 O at 1.13 Å beneath it as cut", "2 V, with SrO7 at 1.12 Å beneath it as cut"]}, "method": {"name": "r²SCAN+U (U = 1 eV on V) on a slab", "program": "dft"}, "notes": ["The cut parts a slightly buckled plane of atoms, and a face that ends in the whole plane can have very different values.", "The cut breaks 25.5 V–O (2.00 to 2.20 Å), 5.1 Sr–O (2.74 to 2.97 Å) and 3.4 V–V (2.50 Å) bonds per nm², for the two new faces together.", "The slab's two sides differ, so its energy and stress are their means, and any pair of numbers is in the order of the terminations.", "In the slab, the orbitals that have a U started from the crystal's own filling. The free atoms were slightly shaken. The outer ions' other fillings weren't searched, and one may lie lower.", "The slab is bare and stoichiometric. A learned potential (PET-OMat) chose its cut and starting positions, from which r²SCAN+U relaxed it, with its middle held.", "The remaining notes are on the crystal's structure and ground state.", "In our tests on oxides, the gap in r²SCAN with a U missed measured ones by 0.5 eV on average, and was about as often too wide as too narrow.", "r²SCAN+U can choose the wrong magnetic order, or give one to a crystal that really has none."], "caution": "Some of these results are doubtful; see the notes after them.", "structure": {"cell": {"a": 11.558, "b": 10.162, "c": 9.466}, "sites": [["Sr", "4a", 0, 0, 0], ["V", "8f", 0, 0.1785, 0.3693], ["V", "16g", 0.1246, 0.0853, 0.6432], ["V", "16g", 0.2444, 0.1661, 0.1179], ["O", "4b", 0.5, 0, 0], ["O", "8d", 0.2588, 0, 0], ["O", "8e", 0.25, 0.3226, 0.25], ["O", "8f", 0, 0.1523, 0.7609], ["O", "16g", 0.122, 0.2612, 0.0048], ["O", "16g", 0.1252, 0.0875, 0.2561]], "relaxed_in": "r²SCAN+U (U = 1 eV on V)", "starting_structure": "a measured one from the Crystallography Open Database", "slab": {"atoms": 104, "thickness_A": 18.9, "surface_cell": {"a": 7.67, "b": 7.72, "gamma": 82.6}}}, "values": {"mean_surface_energy_J_per_m2": null, "ionisation_energy_eV": null, "electron_affinity_eV": null}, "ground_state": {"method": "r²SCAN+U", "program": "dft", "energy_above_hull_meV_per_atom": 0, "magnetic_order": "antiferromagnetic", "kind_of_order_is_decided_in_this_method": false}, "notes_on_the_results": {"notes": ["The slab, or the cell that it's set against, may not have kept the crystal's state of spins and orbitals. So its figures are unreliable, and none is given as a value.", "The remaining notes are on the crystal's structure and ground state.", "The magnetic order is undecided, since the lowest states are too close to rank with confidence.", "In its magnetic order, a distortion strains the crystal by up to 0.3% and shifts atoms by up to 0.02 Å, which is averaged out in the structure that is given."], "on_the_method": {"known_error": "None applies, since it gives no value."}}, "run_times": {"this_property": ["The learned potential PET-OMat, first guess at the structure, which DFT may not use (52 atoms): 14 s on 4 vCPUs (AMD EPYC).", "The learned potential PET-OMat, screening and relaxations of candidate slabs, 8 runs: from 9 s (at most 96 atoms) to 12 min (at most 200 atoms, 12 faces) on 16 vCPUs, summing to 22 min.", "r²SCAN+U single point, 5 runs (156 atoms, spin-polarised, cell with vacuum): from 14 min (12 k-points) to 78 min (40 k-points) on 32 vCPUs, summing to 3.2 h.", "r²SCAN+U single point, 7 runs (spin-polarised): from 93 s (52 atoms, 60 k-points) to 12 min (52 atoms, 440 k-points) on 16 vCPUs (AMD EPYC), summing to 34 min.", "r²SCAN+U relaxation in a fixed cell, 6 runs (spin-polarised): from 4.8 min (52 atoms, 60 k-points, 5 steps) to 18 min (104 atoms, 9 k-points, cell with vacuum, 14 steps) on 16 vCPUs (AMD EPYC), summing to 70 min.", "r²SCAN+U single point with band energies, 2 runs (52 atoms, bands at 1 k-point, spin-polarised): 39 s (16 k-points) and 73 s (45 k-points) on 16 vCPUs (AMD EPYC).", "HSE06 single point with band energies (52 atoms, 16 k-points, bands at 2 k-points, spin-polarised): 5.0 min on 32 vCPUs (AMD EPYC).", "Together these used 139 vCPU-hours.", "These runs were for 4 cuts of its faces together."]}}